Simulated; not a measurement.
{"formula": "Pt5AuZn2", "space_group": "Pbam", "property": "optical response and colour of a metal", "method": {"name": "r²SCAN", "program": "dft", "known_error": "In our tests on 21 metals, its reflectance near 633 nm missed the measured one by 4 percentage points in the median, but by 19 to 28 in copper, TiN and AuAl₂, and in an earlier test by 38 in VN."}, "notes": ["The spectrum is that of independent particles, without local fields or spin–orbit coupling. The free electrons' damping isn't calculated, but taken as 0.1 eV. The transitions between bands are smeared by 0.1 eV, and their lifetimes, which would smooth peaks and dips, are left out.", "A reflectance is a flat surface's at normal incidence, and the colour is that of its mirror reflection in daylight. They and ε are means over polarisations. The film is free-standing and has that mean ε, and the sunlight is AM1.5G. The sphere is far smaller than the wavelength, and a value for a range is a mean over photon energy. The dip is the lowest clear local minimum from 390 to 750 nm, and its place is only rough.", "The lowest plasmon is taken as the first energy at which ε₁ rises through zero with an ε₂ under 2, or under 5 if that zero is sharp."], "structure": {"cell": {"a": 5.52, "b": 11.04, "c": 3.955}, "sites": [["Pt", "2a", 0, 0, 0], ["Pt", "4g", 0.0073, 0.2483, 0], ["Pt", "4h", 0.2461, 0.8721, 0.5], ["Au", "2c", 0, 0.5, 0], ["Zn", "4h", 0.247, 0.1264, 0.5]], "relaxed_in": "r²SCAN", "starting_structure": "a calculated one from the Alexandria database"}, "values": {"unscreened_plasma_energy_of_free_electrons_eV": 4.61, "least_unscreened_plasma_energy_over_polarisations_eV": 4.15, "polarisation_of_plasmon_and_onset": "along a", "lowest_plasmon_eV": null, "interband_onset_eV": null, "reflectance_percent": {"450 nm": 60, "550 nm": 70, "633 nm": 63, "650 nm": 62}, "permittivity_at_633_nm": {"ε1": -3.0, "ε2": 33}, "dip_in_reflectance": {"wavelength_nm": 720, "reflectance_percent": 59}, "interband_ε2": {"0.5 eV": 97, "0.75 eV": 46, "1 eV": 33, "1.25 eV": 29, "1.5 eV": 26, "2 eV": 33, "3 eV": 13, "5 eV": 5.6}, "plasmonic_quality_−ε1/ε2_at_633_nm": 0.09, "colour_CIELAB": {"L*": 86, "a*": -6, "b*": 6, "C*": 9}, "sunlight_absorbed_by_an_opaque_piece_percent": 33, "daylight_through_a_10_nm_film_percent": 15, "width_of_hyperbolic_range_eV": 0.0, "absorption_of_a_small_sphere_in_water_um2_per_um3": {"400 to 700 nm": 14, "700 to 1350 nm": 4.6}, "mean_interband_ε2_from_800_to_2500_nm": 40}, "ground_state": {"method": "r²SCAN", "program": "dft", "energy_above_hull_meV_per_atom": 38, "magnetic_order": "none"}, "notes_on_the_results": {"notes": ["The free electrons' plasma energy is 4.61 eV (4.9 along a, 4.7 along b and 4.1 along c). The plasmon is given for light polarised along a, where the crystal conducts best. That polarisation's ε₁ first rises through zero at 5.02 eV, but with an ε₂ of 5.5 that is too damped to count as a plasmon. That polarisation has no plasmon up to 24 eV.", "Up to 8 eV, the mean ε₂ of the transitions between bands has a local peak of 33 at 2.0 eV. For light polarised along a, the ε₂ of the transitions between bands is already over 1 at 0.3 eV, the lowest energy that is looked at, so no onset is given.", "At 633 nm, by axis, ε is −6.0 + 30i along a, −5.1 + 33i along b and 2.1 + 36i along c.", "Between 0.5 and 5 eV, a small sphere of it in water absorbs with its most prominent peak at 4.59 eV, where its cross-section for each volume is 79 μm² per μm³ and ε is −2.0 + 5.6i for the polarisation that absorbs most. The sphere's plasmon needs ε₁ near −3.5 and a small ε₂.", "From 1.66 eV to 1.99 eV, ε₁ is negative for one polarisation and positive for another, and that is the widest of several such stretches. But to count as hyperbolic it has to be larger in size than ε₂ in both, and no such range is 0.05 eV wide. Within that stretch it comes nearest at 1.87 eV, where ε is −4.1 + 30i along a, −2.4 + 32i along b and 4.2 + 31i along c."]}, "run_times": {"this_property": ["r²SCAN single point with independent-particle optics (16 atoms, 252 k-points, 126-point k-mesh for the optics, 260 bands, k·p interpolation between the k-points): 7.5 min on 4 vCPUs (Intel Xeon)."]}}